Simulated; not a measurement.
{"fragment": "Si2H6", "formula": "Si2H6", "covered_by": "Cl*, 6 in the cell, or 4.8 a nm²", "face": "tetragonal MoSi₂(112)", "about": "Part of a network of reactions for the thermal atomic layer deposition of MoSi2 on itself. The slab was cut from the crystal at rev-vdW-DF2's lattice (a = 3.215, c = 7.867 Å), and is 8.3 Å thick, with its lowest 57% of atoms held and Si outermost. In rev-vdW-DF2 it had the lowest surface energy of 19 endings of 9 low-index faces that aren't polar, each in its smallest cell, at chemical potentials midway between those of the film's equilibria with its two neighbouring solids. In rev-vdW-DF2's tests of this slab with Cl, CO and an adatom, a finer k-mesh than the energies' moved an energy of adsorption by up to 0.02 eV (1.8%), a wider cell (where the site was the same) by 0.03 eV (2.3%), and more held layers by 0.09 eV (7.4%), where the percentages are of those energies' mean size. Its outer atoms shift off their symmetric places, in patterns that lie within 0.02 eV a cell of one another. The film is taken to be this form of the crystal, though it may grow in another, or be amorphous.", "method": "Plane-wave PAW DFT in our DFT code. rev-vdW-DF2 made the structures and vibrations, from starts that learned potentials proposed, and r²SCAN+rVV10, optB88-vdW and RPBE are single points on those structures. optB88-vdW is close kin to rev-vdW-DF2, so their agreement shows little. RPBE has no dispersion, so it binds large fragments too weakly, to the slab and to each other. A star marks what is adsorbed. Energies are electronic, with no zero-point energy unless they say so. PET-MAD ran with D3 dispersion. The slab is Mo24Si60, with its lowest 48 atoms held, in a cell of 1.24 nm² by 27.5 Å, with a dipole correction. Its k-mesh is 2×2 shifted for structures and 3×3 for energies, which are extrapolated from a Gaussian smearing of 0.2 eV. Each energy had a search for lower electronic states. rev-vdW-DF2's also tested for a magnet, and the other methods have spin only where it found one. In a bond or a structure the slab's atoms are marked (s) and the layer's (l), and z is from the slab's highest atom under the layer alone. Atoms count as bonded within 1.22 times the sum of their covalent radii plus 0.1 Å, and hollows of different stacking aren't told apart. Wavenumbers are with the slab held still, so by the reduced mass the stretch of a bond to one of its atoms is too low, by up to about half where that atom is much the lighter. The layer is held still too, so the stretch of a heavy atom's bond to one of its light atoms can be several times too low. The layer's copies are spectators, and whatever the equation names is added to them. Every structure has that same count, which stay whole on the slab but are arranged anew, and its energy is taken against the layer alone, as its own search arranged it, which needn't be the lowest way. What is added can squeeze the spectators into the rest of a small cell, which can cost more than on a wide face at this coverage. Only a metal atom that is added, bare or in a complex, may bond to spectators, and not if one of its ligands is their like. Any other bond to one counts as another species, and so as another step. Whether such a layer would form, or last at a process's temperature, isn't tested here.", "the_layer_alone_in_rev-vdW-DF2": {"copies_by_their_bonds": {"Cl to 1 Si": 6}}, "known_errors": ["Against 9 binding energies of H, O and small molecules on Ru, Rh and Ir, derived from measurements, the mean absolute error was 0.33 eV (29% of the mean size) in rev-vdW-DF2, 0.49 (43%) in r²SCAN+rVV10, 0.33 (29%) in optB88-vdW and 0.29 (25%) in RPBE. In rev-vdW-DF2, all of them were too strong. RPBE's error is mostly that of NH₃ and two alkanes, which it binds too weakly or not at all. In rev-vdW-DF2, 7 differences between them of over 0.2 eV (0.61 on average) were 25% off, and 100% had the right sign. So rev-vdW-DF2 missed our pass mark (0.2 eV and 25%, with differences under 50% off and 85% right in sign). Trends between faces are barely tested. No measured case had a halogen, a precursor or a large ligand, or was on Mo or a compound.", "That check is of clean faces. Among spectators only two values were checked, water's binding among O on Ru and CO's barrier to burning among O on Rh (with 0.44 of a layer, against the measured 0.5), and the mean absolute error was 0.18 eV (20% of the mean size) in rev-vdW-DF2, 0.33 (37%) in r²SCAN+rVV10, 0.18 (21%) in optB88-vdW and 0.27 (30%) in RPBE. These are too few for a pass.", "A lower arrangement may exist. A fragment that is no step's reactant has seldom had such a start.", "Of 161 random states and tops on covered faces, a search twice as long from another seed found one lower by over 0.1 eV for 29 (18%), by 1.12 eV at most, and only a higher one for 25. It found one for 1 of the 2 that had none.", "In 14 random cases with no spin in the narrower cells, VASP's r²SCAN+rVV10 gave the saddles' heights over their two ends within 0.008 eV of this program's on average (1.0% of their mean size), and 0.04 eV at worst."], "search": "The learned potential PET-MAD relaxed 56 starts, and then 32 changes to the lowest. The starts brought the free molecule down onto the layer or into a hole in it, or took its poses from the clean face, so a lower form may lie behind a barrier. Another learned potential relaxed the lowest again. DFT relaxed 5 of the proposed structures.", "reaction": "Si2H6(g) → Si2H6*", "its_energy_eV": {"covered": {"rev-vdW-DF2": -0.32, "r²SCAN+rVV10": -0.33, "optB88-vdW": -0.45, "RPBE": 0.53, "range": "0.98 eV, 240% of their mean size (0.13 eV without RPBE)", "signs": "differ, but only by RPBE's"}, "clean": {"rev-vdW-DF2": -0.39, "r²SCAN+rVV10": -0.38, "optB88-vdW": -0.46, "RPBE": 0.21}}, "rise_from_the_clean_face_eV": {"rev-vdW-DF2": 0.06, "r²SCAN+rVV10": 0.05, "optB88-vdW": 0.02, "RPBE": 0.32, "range": "0.30 eV, 267% of their mean size (0.04 eV without RPBE)", "signs": "too near zero to tell"}, "in_rev-vdW-DF2": {"bonded": "it lies clear of the slab", "bonded_on_the_clean_face": "no bond to the slab", "bonds_to_the_slab_Å": "none, and the nearest contact is 2.88 Å", "own_bonds_Å": {"Si1–H2": 1.49, "Si1–H3": 1.49, "Si1–H4": 1.5, "Si1–Si5": 2.36, "Si5–H6": 1.49, "Si5–H7": 1.5, "Si5–H8": 1.49}, "bader_charge_e": 0.01, "bader_charges_e": {"Si1": 1.94, "H2": -0.65, "H3": -0.65, "H4": -0.65, "Si5": 1.95, "H6": -0.65, "H7": -0.65, "H8": -0.65}, "work_function_eV": {"the_layer_alone": 5.84, "with_it": 5.81}, "wavenumbers_cm-1": "36 62 80 91 105 245 266 408 432 443 590 591 812 888 899 904 922 924 2073 2097 2146 2153 2154 2161", "to_the_nearest_spectators_Å": ["Si1–Cl(l) 3.38", "Si1–Cl(l) 3.38", "Si5–Cl(l) 4.22"], "structure_Å": "Si1 0.00 0.00 3.66; H2 -1.22 0.50 4.37; H3 0.50 -1.22 4.37; H4 -0.41 -0.41 2.27; Si5 1.67 1.67 3.54; H6 1.22 2.93 4.20; H7 1.98 1.98 2.11; H8 2.93 1.21 4.20; Cl(l) -1.19 2.73 2.06; Cl(l) 2.73 -1.20 2.06; Cl(l) 2.36 5.57 2.09"}, "run_times": ["a search for a fragment's layers with the learned potential PET-MAD (102 atoms): 1,778 s on 16 vCPUs (AMD EPYC).", "anneals by molecular dynamics, and relaxations with a learned potential, and not DFT (90 atoms): 94 s on one shared H100.", "relaxations with a learned potential, and not DFT, 2 runs (90 to 98 atoms): 1 to 2 s each on one shared H100.", "rev-vdW-DF2 relaxation of a slab in our DFT code, 9 runs (90 to 98 atoms): 42 to 186 s each on 16 vCPUs (AMD EPYC, Intel Xeon).", "rev-vdW-DF2 single point on a slab in our DFT code, with a search for lower electronic states, 4 runs (90 to 98 atoms): 28 to 475 s each on 16 vCPUs (AMD EPYC, Intel Xeon).", "a search for a fragment's poses with the learned potential PET-MAD (92 atoms): 175 s on 16 vCPUs (AMD EPYC).", "a search for a fragment's poses among spectators with the learned potential PET-MAD (98 atoms): 368 s on 16 vCPUs (Intel Xeon).", "r²SCAN+rVV10 single point on a slab in our DFT code, with a search for lower electronic states, 2 runs (90 to 98 atoms): 165 to 170 s each on 16 vCPUs (AMD EPYC, Intel Xeon).", "optB88-vdW single point on a slab in our DFT code, with a search for lower electronic states, 2 runs (90 to 98 atoms): 46 to 67 s each on 16 vCPUs (AMD EPYC, Intel Xeon).", "RPBE single point on a slab in our DFT code, with a search for lower electronic states, 2 runs (90 to 98 atoms): 48 to 65 s each on 16 vCPUs (Intel Xeon).", "rev-vdW-DF2 force constants of an adsorbate by finite differences in our DFT code, 2 runs (98 atoms): 238 to 411 s each on 16 vCPUs (AMD EPYC)."]}